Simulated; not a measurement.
{"formula": "MgPdAu2", "space_group": "P4/mmm", "property": "phonon-limited electrical resistivity", "method": {"name": "Harmonic phonons and their coupling to the electrons by linear response in r²SCAN, without spin–orbit coupling, and then the Boltzmann equation, whose result our own script scales to the converged plasma energy", "program": "dft", "known_error": "In our tests it gave 0.35 to 1.6 times the measured resistivities of 37 compounds, and typically 0.85 times."}, "notes": ["The mesh of phonons stands for a supercell 12 Å wide. The electrons' smearing of 0.4 eV, with which the phonons were calculated, can hide a weak charge-density wave. For the sums over the Fermi surface, the phonons and their coupling were interpolated onto a much denser mesh.", "The resistivity that is given without an axis is the inverse of the conductivity's mean over directions, the mean free path is a mean too, and the plasma energy a root mean square.", "Spin–orbit coupling is left out, which may matter with Au.", "In our tests on 20 superconductors, λ in r²SCAN was typically 1.5 times the value inferred from experiment."], "caution": "Some of these results are doubtful; see the notes after them.", "structure": {"cell": {"a": 4.019, "c": 4.051}, "sites": [["Mg", "1a", 0, 0, 0], ["Pd", "1c", 0.5, 0.5, 0], ["Au", "2e", 0, 0.5, 0.5]], "relaxed_in": "r²SCAN", "starting_structure": "a calculated one from the Alexandria database"}, "values": {"resistivity_300K_microohm_cm": 4.8, "resistivity_by_axis_300K_microohm_cm": {"a": 3.9, "c": 9.4}, "resistivity_rise_300K_percent_per_K": 0.35, "resistivity_77K_microohm_cm": 0.94, "resistivity_of_8nm_wire_along_best_of_three_axes_300K_microohm_cm": 22, "current_weighted_mean_free_path_300K_nm": 37, "drude_lifetime_300K_fs": 32, "electronic_thermal_conductivity_by_wiedemann_franz_300K_W_per_m_K": 150, "plasma_energy_eV": 5.7, "plasma_energy_by_axis_eV": {"a": 6.3, "c": 4.2}, "root_mean_square_fermi_speed_1e6_m_per_s": 1.05, "states_of_both_spins_at_fermi_level_per_eV_per_atom": 0.18, "electron_phonon_coupling_lambda": 0.13, "transport_electron_phonon_coupling": 0.14, "phonon_energy_below_which_half_of_the_transport_coupling_lies_meV": 10, "phonon_energy_below_which_half_of_the_resistivity_at_77K_lies_meV": 9.8}, "ground_state": {"method": "r²SCAN", "program": "dft", "energy_above_hull_meV_per_atom": 0, "magnetic_order": "none"}, "notes_on_the_results": {"notes": ["In μΩ cm, the resistivity is 1207 times the transport coupling, λ_tr, over the square of the plasma energy in eV, times 0.98 for how fully 300 K excites the phonons, and times 0.97 for the rest: the current favours the states that scatter least, and the bands change within kT of the Fermi level. The rise with temperature and the value at 77 K are by Ziman's formula, which at 77 K lay 10 to 80% above the full Boltzmann equation in our tests.", "The wire is a square one along a, the best of three directions at right angles, whose walls scatter every electron diffusely. Wires in other directions may differ: in our two tests on cubic metals, they gave up to 7% more in NiAl, and about twice as much in ReO₃.", "The mean free path isn't scaled to the converged plasma energy, and its convergence with the mesh for the Fermi surface wasn't checked. With an eighth of the points on the mesh for the Fermi surface, the resistivity comes out 5% lower, and changes by up to 6% along single directions, and the wire's differs by 1%. That is usually mostly the coarser mesh's own error, and no error bar. The full mesh's density of states is within 3% of the converged one. The phonons' own mesh wasn't refined. The phonons were calculated directly at none of the wavevectors that would double the primitive cell, so an instability there could be missed."]}, "run_times": {"this_property": ["r²SCAN single point (4 atoms, 128 k-points): 6 s on 4 vCPUs (Intel Xeon).", "r²SCAN relaxation (4 atoms, 588 k-points, 5 steps): 14 s on 4 vCPUs (Intel Xeon).", "r²SCAN relaxation (4 atoms, 3,168 k-points, 6 steps): 6 s on 16 vCPUs (AMD EPYC).", "r²SCAN DFPT electron–phonon coupling with its ground state, Boltzmann resistivity and Eliashberg equations (4 atoms, 9×9×9 k-mesh, 3×3×3 q-mesh, 20×20×20 fine k- and q-mesh): 2.8 min on 60 vCPUs (Intel Xeon).", "Together these used 2.8 vCPU-hours."]}}